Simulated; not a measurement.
{"formula": "CaFeInO4", "space_group": "Cmcm", "property": "refractive index and optical absorption", "method": {"name": "r²SCAN+U by independent particles, moved to HSE06's gap, without excitons, local fields, phonons or spin–orbit coupling", "program": "dft", "known_error": "We have no test on magnets, and in our tests on 54 other crystals with direct gaps over 1.2 eV, it missed the refractive index measured below the gap by 3% on average."}, "notes": ["In a magnet one shift for all transitions is crude, and those within an ion's own shell, which colour many such crystals, are missing.", "Spin–orbit coupling, which is left out, may change the gap and this spectrum.", "The onsets share the error of HSE06's gap. In our tests on 44 magnetic insulators of 3d metals, HSE06 missed the measured gap, mostly an edge of absorption, by 0.7 eV on average, and was usually too wide.", "The remaining notes are on the crystal's structure and ground state.", "In our tests on oxides, the gap in r²SCAN with a U missed measured ones by 0.5 eV on average, and was about as often too wide as too narrow.", "r²SCAN+U can choose the wrong magnetic order, or give one to a crystal that really has none."], "caution": "Some of these results are doubtful; see the notes after them.", "values": {"refractive_index_at_long_wavelengths": 1.93, "electronic_permittivity": 3.72, "refractive_index_at_589_nm": 1.99, "refractive_index_at_589_nm_by_polarisation": {"along a": 1.9, "along b": 2.02, "along c": 2.05}, "birefringence_at_long_wavelengths": 0.136, "birefringence_at_589_nm": 0.151, "abbe_number": 20, "onset_of_direct_absorption_at_1_per_μm_eV": 3.32, "onset_above_band_gap_eV": 0.18, "onset_of_direct_absorption_at_10_per_μm_eV": 4.42, "direct_absorption_at_589_nm_per_μm": 0, "efficiency_of_an_ideal_solar_cell_0.5_μm_thick_by_direct_absorption_percent": 2.2}, "structure": {"cell": {"a": 6.122, "b": 9.593, "c": 6.683}, "sites": [["Ca", "4a", 0, 0, 0], ["Fe", "4c", 0, 0.3526, 0.25], ["In", "4c", 0, 0.6561, 0.25], ["O", "8f", 0, 0.2432, 0.0185], ["O", "8g", 0.2291, 0.4898, 0.25]], "relaxed_in": "r²SCAN+U (U = 2.5 eV on Fe)", "starting_structure": "a calculated one from the Alexandria database"}, "ground_state": {"method": "r²SCAN+U", "program": "dft", "energy_above_hull_meV_per_atom": 128, "magnetic_order": "antiferromagnetic"}, "notes_on_the_results": {"notes": ["Every transition is moved up by 1.05 eV, which makes the least direct gap 3.14 eV, as in HSE06. That is also its band gap.", "The transition across r²SCAN+U's least direct gap is weak: its Kane energy 2|p|²/m is 0.47 eV, as a mean over polarisations (1.4 along a, 0.00 along b and 0.00 along c). The first transition at that point whose mean Kane energy is 1 eV or more lies 0.47 eV higher.", "Some polarisation reaches 1 per μm at 3.16 eV, and at 3.61 eV all of them do, a spread of 0.45 eV. By axis, it is first reached at 3.16 eV along a, 3.53 eV along b and 3.59 eV along c.", "Up to 10 eV, the mean ε₂, smoothed by 0.1 eV, has peaks of 3.3 at 5.9 eV and 3.3 at 6.5 eV.", "Sunlight (AM1.5G) offers 1.2 mA/cm² above the band gap of 3.14 eV, of which a film 500 nm thick on a mirror, with no reflection at its front, absorbs 0.9. With only the radiative loss of a perfect absorber with that gap, a film's efficiency would be 2.2%.", "The order of its spins splits polarisations that the given structure makes alike, so the spread of the onsets is unsure, and the birefringence may owe something to that order."]}, "run_times": {"this_property": ["HSE06 single point with band energies (28 atoms, 32 k-points, bands at 1 k-point, spin-polarised): 62 s on 16 vCPUs (AMD EPYC).", "r²SCAN+U single point with independent-particle optics (28 atoms, 96 k-points, 48-point k-mesh for the optics, 250 bands, k·p interpolation between the k-points, spin-polarised): 1.8 min on 16 vCPUs (AMD EPYC).", "r²SCAN+U single point with independent-particle optics (28 atoms, 96 k-points, 1 k-point for the optics, 80 empty bands, spin-polarised): 43 s on 16 vCPUs (AMD EPYC).", "Together these used 56 vCPU-minutes."]}}